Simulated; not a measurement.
{"series": "Knocking Al, kicked with one shared ligand, off bare Al(110), along the normal, after a modification (added O)", "what_changes": "the coverage, and with it the site", "about": "These values are gathered from the members' own records, and the series may have further members that aren't given here. A pair of members is compared in the methods that have both. The methods disagree on it if two put it in opposite orders, each by more than any stated margin, and it's otherwise too close to tell if one is within that margin. Signs are counted likewise. A percentage is null where the mean size is within the margin. Agreement between methods doesn't show that they're right.", "quantities": [{"quantity": "the least kick that takes it off, in eV", "methods_and_checks": ["Molecular dynamics in r²SCAN in VASP, on few k-points, with each threshold found to within 3%. Where surfaces are compared, each has one site, chosen for its few bonds to the host, and beside a foreign atom if any is. It needn't be the easiest site. A group's atoms all get the same velocity, and the threshold for a recoil of just one of them could be quite different. A sample was searched again in other functionals. Three thresholds in r²SCAN were checked against electron-beam damage. A threshold's largest part is the energy to free an atom, which was checked by 24 elements' cohesive energies, without zero-point or spin–orbit terms. In r²SCAN those are a mean of 0.36 eV (6%) off, and the differences between elements 0.51 eV (25%), of which 94% have the right sign. The three thresholds meet the marks that were set beforehand, but those differences miss theirs, of 20%, so a comparison between elemental solids is rough."], "members": [{"member": "1 in the cell, or 1.1 per nm²: AlO from atom 56, with 8 bonds to Al", "note": "Al₂O leaves.", "r²SCAN": 5.81}, {"member": "2 in the cell, or 2.2 per nm²: AlO from atom 55, with 9 bonds to Al and O", "note": "Al leaves. It probably has to squeeze past another atom.", "r²SCAN": 8.2}, {"member": "4 in the cell, or 4.4 per nm²: AlO from atom 56, with 5 bonds to Al and O", "note": "Al₂O leaves.", "r²SCAN": 11.7, "PBEsol": 11.0, "RPBE": 9.06}]}, {"quantity": "the frozen removal energy, in eV", "methods_and_checks": ["In VASP, on few k-points. The energy to take the kicked atoms far away with every atom frozen, theirs and the slab's, as single points on the r²SCAN structure. The slab and the free atoms are each neutral, and each the lowest that a few starting spins led to. The other methods start from r²SCAN's electronic states, and only rVV10 has long-range dispersion. Nothing relaxes, so it's more than a desorption energy. It can't be measured."], "members": [{"member": "1 in the cell, or 1.1 per nm²: AlO from atom 56, with 8 bonds to Al", "r²SCAN": 5.88, "r²SCAN+rVV10": 6.12, "PBEsol": 5.93, "RPBE": 4.81}, {"member": "2 in the cell, or 2.2 per nm²: AlO from atom 55, with 9 bonds to Al and O", "r²SCAN": 7.34, "r²SCAN+rVV10": 7.58, "PBEsol": 7.36, "RPBE": 6.03}, {"member": "4 in the cell, or 4.4 per nm²: AlO from atom 56, with 5 bonds to Al and O", "r²SCAN": 10.36, "r²SCAN+rVV10": 10.56, "PBEsol": 9.87, "RPBE": 8.58}], "agreement": {"margin": 0.1, "all methods": {"on_each_member's_sign": {"agree": 3, "disagree": 0}, "on_each_pair's_order": {"agree": 3, "disagree": 0}}, "r²SCAN+rVV10 against r²SCAN": {"on_each_member's_sign": {"agree": 3, "disagree": 0}, "on_each_pair's_order": {"agree": 3, "disagree": 0}, "mean_difference": 0.227, "mean_absolute_difference_as_percent_of_the_mean_size": 2.9, "mean_absolute_difference_in_changes_between_members_as_percent_of_their_mean_size": 0.9}, "PBEsol against r²SCAN": {"on_each_member's_sign": {"agree": 3, "disagree": 0}, "on_each_pair's_order": {"agree": 3, "disagree": 0}, "mean_difference": -0.14, "mean_absolute_difference_as_percent_of_the_mean_size": 2.4, "mean_absolute_difference_in_changes_between_members_as_percent_of_their_mean_size": 12.1}, "RPBE against r²SCAN": {"on_each_member's_sign": {"agree": 3, "disagree": 0}, "on_each_pair's_order": {"agree": 3, "disagree": 0}, "mean_difference": -1.39, "mean_absolute_difference_as_percent_of_the_mean_size": 17.6, "mean_absolute_difference_in_changes_between_members_as_percent_of_their_mean_size": 15.8}}}]}